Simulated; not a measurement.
{"fragment": "Ru(PhEt)(chd)", "formula": "RuC14H18", "covered_by": "H*, 20 in the cell, or 11.8 a nm²", "abbreviations": {"PhEt": "ethylbenzene, C8H10", "chd": "1,3-cyclohexadiene, C6H8"}, "face": "Ru(10-15)", "about": "Part of a network of reactions for the thermal atomic layer deposition of Ru on itself. The slab was cut from the crystal at rev-vdW-DF2's lattice (a = 2.711, c = 4.276 Å), and is 7.2 Å thick, with its lowest 50% of atoms held. It has narrow (0001) terraces, between steps of both close-packed sorts. In rev-vdW-DF2's tests of this slab with Cl, CO and an adatom, a finer k-mesh than the energies' moved an energy of adsorption by up to 0.01 eV (0.6%), a wider cell (where the site was the same) by 0.01 eV (0.6%), and more held layers by 0.13 eV (7.0%), where the percentages are of those energies' mean size.", "method": "Plane-wave PAW DFT in our DFT code. rev-vdW-DF2 made the structures and vibrations, from starts that learned potentials proposed, and r²SCAN+rVV10, optB88-vdW and RPBE are single points on those structures. optB88-vdW is close kin to rev-vdW-DF2, so their agreement shows little. RPBE has no dispersion, so it binds large fragments too weakly, to the slab and to each other. A star marks what is adsorbed. Energies are electronic, with no zero-point energy unless they say so. PET-MAD ran with D3 dispersion. The slab is Ru100, with its lowest 50 atoms held, in a cell of 1.69 nm² by 25 Å, with a dipole correction. Its k-mesh is 2×2 shifted for structures and 2×2 shifted for energies, which are extrapolated from a Gaussian smearing of 0.2 eV. Each energy had a search for lower electronic states. rev-vdW-DF2's also tested for a magnet, and the other methods have spin only where it found one. In a bond or a structure the slab's atoms are marked (s) and the layer's (l), and z is from the slab's highest atom under the layer alone. Atoms count as bonded within 1.22 times the sum of their covalent radii plus 0.1 Å, and hollows of different stacking aren't told apart. Wavenumbers are with the slab held still, so by the reduced mass the stretch of a bond to one of its atoms is too low, by up to about half where that atom is much the lighter. The layer is held still too, so the stretch of a heavy atom's bond to one of its light atoms can be several times too low. The layer's copies are spectators, and whatever the equation names is added to them. Every structure has that same count, which stay whole on the slab but are arranged anew, and its energy is taken against the layer alone, as its own search arranged it, which needn't be the lowest way. What is added can squeeze the spectators into the rest of a small cell, which can cost more than on a wide face at this coverage. Only a metal atom that is added, bare or in a complex, may bond to spectators, and not if one of its ligands is their like. Any other bond to one counts as another species, and so as another step. Whether such a layer would form, or last at a process's temperature, isn't tested here.", "the_layer_alone_in_rev-vdW-DF2": {"copies_by_their_bonds": {"H to 3 Ru": 10, "H to 2 Ru": 10}}, "known_errors": ["Against 9 binding energies of H, O and small molecules on Ru, Rh and Ir, derived from measurements, the mean absolute error was 0.33 eV (29% of the mean size) in rev-vdW-DF2, 0.49 (43%) in r²SCAN+rVV10, 0.33 (29%) in optB88-vdW and 0.29 (25%) in RPBE. In rev-vdW-DF2, all of them were too strong. RPBE's error is mostly that of NH₃ and two alkanes, which it binds too weakly or not at all. In rev-vdW-DF2, 7 differences between them of over 0.2 eV (0.61 on average) were 25% off, and 100% had the right sign. So rev-vdW-DF2 missed our pass mark (0.2 eV and 25%, with differences under 50% off and 85% right in sign). Trends between faces are barely tested. No measured case had a halogen, a precursor or a large ligand, or was on Mo or a compound.", "In all 26 whole reactions that were checked against tabulated enthalpies (of metal halides, carbonyls and RuO₄), all four methods put the way from the gaseous precursor to the film too far uphill, by a mean 1.6 to 1.9 eV a molecule (47% to 57% of the mean size). Their spread doesn't show this error, and how it's shared among the steps is unknown.", "That check is of clean faces. Among spectators only two values were checked, water's binding among O on Ru and CO's barrier to burning among O on Rh (with 0.44 of a layer, against the measured 0.5), and the mean absolute error was 0.18 eV (20% of the mean size) in rev-vdW-DF2, 0.33 (37%) in r²SCAN+rVV10, 0.18 (21%) in optB88-vdW and 0.27 (30%) in RPBE. These are too few for a pass.", "A lower arrangement may exist. A fragment that is no step's reactant has seldom had such a start.", "Of 161 random states and tops on covered faces, a search twice as long from another seed found one lower by over 0.1 eV for 29 (18%), by 1.12 eV at most, and only a higher one for 25. It found one for 1 of the 2 that had none.", "In 14 random cases with no spin in the narrower cells, VASP's r²SCAN+rVV10 gave the saddles' heights over their two ends within 0.008 eV of this program's on average (1.0% of their mean size), and 0.04 eV at worst."], "search": "The learned potential PET-MAD relaxed 56 starts, and then 32 changes to the lowest. The starts brought the free molecule down onto the layer or into a hole in it, or took its poses from the clean face, so a lower form may lie behind a barrier. One more had DFT's state on the clean face, held while the spectators settled. Some were set aside, as it broke up (4 starts). Another learned potential relaxed the lowest again. DFT relaxed 5 of the proposed structures. The given state is from one that was taken from the path of a step.", "reaction": "Ru(PhEt)(chd)(g) → Ru(PhEt)(chd)*", "its_energy_eV": {"covered": {"rev-vdW-DF2": -3.82, "r²SCAN+rVV10": -4.48, "optB88-vdW": -3.51, "RPBE": -0.33, "range": "4.15 eV, 137% of their mean size (0.97 eV without RPBE)", "signs": "agree"}, "clean": {"rev-vdW-DF2": -5.54, "r²SCAN+rVV10": -6.22, "optB88-vdW": -5.38, "RPBE": -2.42}}, "rise_from_the_clean_face_eV": {"rev-vdW-DF2": 1.71, "r²SCAN+rVV10": 1.74, "optB88-vdW": 1.87, "RPBE": 2.09, "range": "0.38 eV, 21% of their mean size (0.16 eV without RPBE)", "signs": "agree"}, "in_rev-vdW-DF2": {"bonded": "Ru to 5 Ru; C to 1 Ru (×8); C to 2 Ru", "bonded_on_the_clean_face": "Ru to 5 Ru; C to 1 Ru (×8); C to 2 Ru", "bonds_to_the_slab_Å": {"Ru1–Ru(s)": [2.55, 2.55, 2.59, 2.65, 2.65], "C9–Ru(s)": [2.18], "C10–Ru(s)": [2.27], "C12–Ru(s)": [2.21], "C14–Ru(s)": [2.19], "C16–Ru(s)": [2.17], "C18–Ru(s)": [2.24], "C20–Ru(s)": [2.15], "C22–Ru(s)": [2.52], "C32–Ru(s)": [2.33, 2.44]}, "own_bonds_Å": {"C2–C6": 1.53, "C6–C9": 1.51, "C9–C10": 1.43, "C10–C12": 1.45, "C12–C14": 1.43, "Ru1–C16": 2.53, "C14–C16": 1.48, "Ru1–H17": 1.95, "C9–C18": 1.43, "C16–C18": 1.48, "C20–C22": 1.43, "Ru1–C24": 2.15, "C22–C24": 1.44, "C24–C26": 1.53, "C26–C29": 1.53, "C20–C32": 1.44, "C29–C32": 1.53}, "bader_charge_e": -0.5, "bader_charges_e": {"Ru1": 0.22, "C2": 0.01, "C6": 0.05, "C9": -0.07, "C10": -0.09, "C12": -0.09, "C14": -0.1, "C16": -0.16, "C18": -0.14, "C20": -0.12, "C22": -0.12, "C24": -0.15, "C26": 0.05, "C29": 0.05, "C32": -0.18}, "work_function_eV": {"the_layer_alone": 5.53, "with_it": 4.09}, "wavenumbers_cm-1": "71 78 90 104 113 118 130 142 149 167 181 194 231 248 265 280 284 295 339 361 388 427 439 496 509 518 521 550 567 604 713 717 754 764 780 783 821 829 857 860 869 876 889 899 925 931 939 962 993 1010 1033 1038 1046 1048 1086 1102 1107 1133 1155 1161 1188 1230 1234 1255 1264 1276 1298 1309 1324 1347 1359 1364 1374 1397 1409 1414 1426 1432 1439 1444 1449 2508 2841 2873 2881 2892 2897 2910 2945 2963 2972 2982 2988 3008 3013 3058 3066 3073 3083", "to_the_nearest_spectators_Å": ["H30–H(l) 2.25", "H8–H(l) 2.28", "H33–H(l) 2.29"], "structure_Å": "Ru1 0.00 0.00 0.59; C2 -3.56 -5.97 2.90; H3 -4.46 -5.65 3.46; H4 -3.88 -6.20 1.87; H5 -3.19 -6.89 3.36; C6 -2.48 -4.89 2.92; H7 -2.22 -4.64 3.97; H8 -1.54 -5.29 2.48; C9 -2.82 -3.60 2.22; C10 -4.14 -3.07 2.12; H11 -4.99 -3.72 2.37; C12 -4.37 -1.64 2.16; H13 -5.26 -1.29 2.69; C14 -3.30 -0.73 1.89; H15 -3.34 0.28 2.28; C16 -1.98 -1.28 1.49; H17 -1.14 -0.70 2.00; C18 -1.80 -2.74 1.70; H19 -0.76 -3.09 1.76; C20 1.79 2.59 1.95; H21 2.71 3.17 2.01; C22 1.83 1.16 2.11; H23 2.81 0.68 2.19; C24 0.66 0.45 2.58; H25 0.89 -0.51 3.06; C26 -0.34 1.34 3.32; H27 0.14 1.68 4.26; H28 -1.24 0.77 3.60; C29 -0.73 2.56 2.48; H30 -1.43 2.25 1.68; H31 -1.27 3.30 3.09; C32 0.50 3.23 1.87; H33 0.56 4.33 2.04; Ru(s) -0.71 1.20 -1.55; Ru(s) 0.63 -1.24 -1.55; Ru(s) -1.99 -1.08 -0.67; Ru(s) 1.26 2.23 -0.10; Ru(s) 2.54 -0.13 -0.14; Ru(s) -3.20 -3.40 0.08; Ru(s) -4.53 -0.89 0.08; Ru(s) 0.02 4.63 -0.08; H(l) -1.55 3.85 0.11; H(l) -0.48 -6.45 0.83; H(l) -0.95 5.72 1.03"}, "doubts": ["Some of these results are doubtful; see the notes after them."], "notes_on_the_results": {"doubts": ["Ru(PhEt)(chd)* has a ring that lies on the surface, and holds its Ru by only one carbon, so it's well on the way to splitting.", "Ru(PhEt)(chd)* on the clean face is 0.23 eV higher in rev-vdW-DF2 in the lowest pose found with no bond past the usual limit.", "Ru(PhEt)(chd)* on the clean face has a ring that lies on the slab, and holds its Ru by only one carbon, so it's well on the way to splitting.", "In rev-vdW-DF2 1 of 3 starts of Ru(PhEt)(chd)* on the clean face didn't stay as they were. The lowest of those became Ru(PhEt)* + chd*, 0.43 eV above the given state, which may be short-lived."]}, "run_times": ["a search for a fragment's layers with the learned potential PET-MAD (140 atoms): 1,670 s on 16 vCPUs (AMD EPYC).", "anneals by molecular dynamics, and relaxations with a learned potential, and not DFT (120 atoms): 63 s on one shared H100.", "relaxations with a learned potential, and not DFT, 2 runs (120 to 153 atoms): 1 to 2 s each on one shared H100.", "rev-vdW-DF2 relaxation of a slab in our DFT code, 9 runs (120 to 153 atoms): 158 to 1,187 s each on 16 vCPUs (AMD EPYC, Intel Xeon).", "rev-vdW-DF2 single point on a slab in our DFT code, with a search for lower electronic states, 7 runs (120 to 153 atoms): 68 to 840 s each on 16 vCPUs (AMD EPYC, Intel Xeon).", "a search for a fragment's poses with the learned potential PET-MAD (133 atoms): 1,886 s on 16 vCPUs (AMD EPYC).", "a search for a fragment's poses among spectators with the learned potential PET-MAD (153 atoms): 1,744 s on 16 vCPUs (AMD EPYC).", "a search for spectators' places around a held fragment with the learned potential PET-MAD (153 atoms): 171 s on 16 vCPUs (Intel Xeon).", "r²SCAN+rVV10 single point on a slab in our DFT code, with a search for lower electronic states, 4 runs (120 to 153 atoms): 261 to 1,325 s each on 16 vCPUs (AMD EPYC, Intel Xeon).", "optB88-vdW single point on a slab in our DFT code, with a search for lower electronic states, 4 runs (120 to 153 atoms): 77 to 179 s each on 16 vCPUs (AMD EPYC, Intel Xeon).", "RPBE single point on a slab in our DFT code, with a search for lower electronic states, 4 runs (120 to 153 atoms): 51 to 134 s each on 16 vCPUs (AMD EPYC, Intel Xeon).", "rev-vdW-DF2 force constants of an adsorbate by finite differences in our DFT code, 6 runs (153 atoms): 1,157 to 5,825 s each on 16 vCPUs (AMD EPYC, Intel Xeon).", "rev-vdW-DF2 relaxation with a molecule's height held in our DFT code, with the learned potential PET-MAD choosing the steps (153 atoms): 1,014 s on 16 vCPUs (Intel Xeon)."]}